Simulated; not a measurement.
{"formula": "InMo3Se3", "space_group": "P6_3/m", "property": "vacancy", "of": {"defect": "In vacancy", "charge": 0}, "method": {"name": "r²SCAN+rVV10 supercell, relaxed in a fixed cell", "program": "dft", "known_error": "In 25 pure metals the vacancy's energy was 0.3 eV from the measured one on average and up to 1.1 eV off; no alloy or metallic compound was checked, and of magnetic compounds only two oxides, whose O vacancies were 0.3 and 0.9 eV too high."}, "notes": ["It is in a supercell of 70 atoms that repeats every 10.0 Å.", "In the compound the chemical potential of In is at most its element's, and wherever it is lower, the vacancy costs less by as much."], "caution": "Some of these results are doubtful; see the notes after them.", "values": {"formation_energy_with_its_atom_put_in_its_element_eV": 0.06, "the_same_with_no_atom_moved_eV": 0.1, "element_as": "fcc In (space group Fm-3m)", "change_of_net_moment_muB": 0.0}, "structure": {"cell": {"a": 8.889, "c": 4.487}, "sites": [["In", "2c", "1/3", "2/3", 0.25], ["Mo", "6h", 0.1516, -0.0339, 0.25], ["Se", "6h", -0.0701, 0.6292, 0.25]], "relaxed_in": "r²SCAN+rVV10", "starting_structure": "a calculated one from the Materials Project"}, "ground_state": {"method": "r²SCAN+rVV10", "program": "dft", "energy_above_hull_meV_per_atom": 6, "magnetic_order": "none"}, "notes_on_the_results": {"notes": ["Relaxing moves the nearest atoms: 9 Se by under 0.01 Å on average; 3 Mo by 0.01 Å inwards.", "The defect shifts the Fermi level of so small a cell, so the energy can lie 0.5 eV above a lone defect's.", "A learned potential (PET-OMat) gave DFT its first guess, and found no other low minimum by pushing the atoms around this vacancy.", "The remaining notes are on the crystal's structure and ground state.", "The crystal's relaxation moved far from the starting structure.", "The ground state's bands, in r²SCAN+rVV10, touch or overlap only slightly, and that functional can close a real gap."]}, "run_times": {"this_property": ["The learned potential PET-OMat, relaxations of a supercell with a vacancy (69 atoms, 1 defect position): 57 s on 16 vCPUs (Intel Xeon).", "r²SCAN+rVV10 relaxation in a fixed cell, 2 runs (8 k-points, 4 steps): 51 s (70 atoms) and 68 s (69 atoms) on 16 vCPUs (AMD EPYC).", "r²SCAN+rVV10 single point, 4 runs (69 atoms): from 37 s (8 k-points) to 97 s (24 k-points) on 16 vCPUs (AMD EPYC), summing to 4.6 min.", "r²SCAN+rVV10 single point, 2 runs (14 atoms): 15 s (40 k-points) and 31 s (120 k-points) on 4 vCPUs (AMD EPYC).", "Together these used 2.1 vCPU-hours.", "Its runs, timed or not, include those on the perfect crystal, but not any shared ones behind its element's energy."]}}